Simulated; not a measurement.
{"material": "amorphous SiO₂/largely crystalline HfO₂ with an oxide layer of 75% Y and 25% Nb", "family": "dipole layers between amorphous silica and largely crystalline hafnia", "design": {"dopant": "Nb", "codopant": "Y", "share": 75}, "added_cations_1e14_per_cm2": {"Nb": 1.81, "Y": 5.44}, "method": "Learned potentials made this structure. NEP89 quenched the two films, and PET-MAD relaxed them, and then, with every mass set to 25 u, melted the middle of the stack at 5000 K, held it at 3200 K for 4.5 ps, cooled it to 1400 K in 9 ps and then to 100 K, and relaxed it. r²SCAN at 500 eV (PAW, Γ point, dipole correction) then relaxed it for up to 12 steps, towards 0.12 eV/Å. Atoms tagged 0 stayed where the potentials put them, and those tagged 2 moved as one body. The undoped stacks' and crystalline oxides' values were calculated beforehand in the DFT code, with the same PAW files. A threshold shift is the vacuum step of a blank, which is the same stack with a layer of HfO₂, less this stack's.", "check_against_measurements": "This method missed its check: for six elements, differences between mean shifts were 0.32 V off, where 0.25 was allowed and predicting no change gives 0.44. That supports a large change's direction, and not its size. The other quantities are unchecked. No measured shift was compared for Nb. Measured with Y alone, in other stacks: −0.14 V for 0.1 nm of its oxide, and −0.22 V for 0.7 nm (Zheng et al., IEEE Transactions on Electron Devices, 2022).", "limits": "There is no silicon channel, gate metal or fixed charge, and the layer was put at the interface by hand. The potentials have no explicit long-range electrostatics. PET-MAD's energies favour large dipoles more than r²SCAN's do, so it probably exaggerates differences between layers. The slab's free faces can set its gap. The melt's height is fixed by an assumed volume for each oxide, which the added thickness mostly repeats.", "note": "This is one small glass. Its step scatters from glass to glass by 0.6 to 1.2 V, depending on the layer, so only the mean of many is a prediction. A state's shares are as the DFT code divides it among the atoms, and another division would give other shares.", "zero_of_the_shifts": "The blank only adds HfO₂ to HfO₂, which should shift nothing, yet its vacuum step lies 0.26 ± 0.05 V from that of the stack with no layer, for an unknown cause. So the zero of these shifts is unsure by about that much, and those from the blank were mostly more negative than the measured ones.", "threshold_shift_of_all_cells_V": {"mean": -0.374, "standard_error": 0.071, "cells": 128, "mean_from_the_stack_with_no_layer": -0.109}, "r2SCAN": {"vacuum_step_hafnia_less_silica_eV": -1.448, "slab_gap_eV": 4.317, "highest_filled_state_shares": {"O": 0.95, "Si": 0.01, "Hf": 0.02, "Y": 0.02, "Nb": 0.0}, "lowest_empty_state_shares": {"O": 0.39, "Si": 0.0, "Hf": 0.11, "Y": 0.1, "Nb": 0.41}, "threshold_shift_V": -0.551, "largest_force_left_eV_per_angstrom": 0.116, "dopants": {"Nb": {"effective_coordination_number": 3.81, "oxygen_bond_angstrom": 1.866, "share_of_its_oxygens_on_Si": 0.0, "share_of_its_oxygens_on_Hf": 0.44}, "Y": {"effective_coordination_number": 5.2, "oxygen_bond_angstrom": 2.263, "share_of_its_oxygens_on_Si": 0.22, "share_of_its_oxygens_on_Hf": 0.52}}, "Si_O_Si_bridges": 46, "oxygens_on_one_Si": 4, "O_O_bonds": 0}, "HSE06_on_that_structure": {"vacuum_step_hafnia_less_silica_eV": -1.551, "slab_gap_eV": 5.418}, "structure_from_the_learned_potentials": {"cell_angstrom": [10.5, 10.5, 29.0], "elements": "O O O O Si O O Si O O O Si O O Si O O Si O O O O O O O O O O Si O Si O Si O O Si O Si O O O O Si O Si O O Si O O Si Si Si O O Si O O O O O Si Si O Si Si O Si Si Si O O O O O O O O O O O Hf Hf O Hf Hf O O O O O O O O O O O O O Hf O Hf O Hf O O O Hf O O O O Hf O O O O O Hf O Hf O Hf Hf Hf Hf Hf Hf Hf Hf O O O Hf Hf O O Hf O O O Hf O Hf O O Y Y O O O Y O O O Nb O O Y O O Nb O O Y Y", "tags": "1011110101001111001100110100100110001000100101010101011100000001010010011121111122212121112221212222221212111222111122121121111121221222222211121111111111111111111111", "positions_angstrom": [[1.294, 2.052, 9.605], [8.316, 8.392, 5.283], [5.703, 3.524, 10.977], [1.901, 0.706, 11.726], [1.755, 2.238, 11.153], [8.94, 4.609, 12.08], [6.318, 6.711, 5.105], [4.387, 3.424, 10.099], [1.421, 1.264, 5.359], [6.422, 0.772, 10.406], [6.534, 1.057, 5.784], [5.37, 5.598, 5.796], [4.812, 7.612, 11.648], [4.148, 4.775, 9.234], [8.883, 8.944, 11.349], [8.585, 3.367, 16.377], [9.181, 1.003, 5.425], [1.27, 0.757, 8.656], [7.929, 9.995, 12.123], [8.648, 1.949, 11.397], [0.269, 9.429, 5.559], [5.67, 9.144, 5.591], [8.838, 7.478, 12.046], [3.585, 7.361, 9.22], [2.613, 5.385, 7.4], [6.795, 5.983, 12.008], [7.86, 4.992, 7.961], [8.038, 2.604, 7.142], [5.477, 6.618, 12.77], [3.978, 0.631, 5.56], [2.709, 4.539, 6.015], [8.858, 6.093, 9.953], [3.826, 8.299, 10.565], [3.137, 3.019, 6.313], [5.168, 0.045, 7.857], [8.206, 8.943, 8.184], [1.247, 9.904, 9.492], [0.126, 0.5, 5.942], [1.202, 4.577, 5.423], [2.591, 0.856, 7.729], [3.136, 3.119, 11.228], [9.595, 8.329, 7.605], [6.825, 8.054, 5.866], [4.503, 5.37, 13.176], [2.78, 1.459, 6.228], [4.405, 1.992, 9.301], [8.992, 4.563, 5.621], [8.336, 6.029, 11.506], [10.44, 6.802, 5.631], [0.52, 3.017, 11.856], [10.389, 5.257, 6.104], [1.38, 9.779, 11.108], [3.793, 6.082, 8.24], [10.399, 9.442, 11.613], [9.557, 3.648, 9.694], [7.374, 0.988, 11.743], [3.939, 5.173, 5.128], [8.042, 10.459, 7.618], [7.034, 8.044, 7.495], [0.086, 0.824, 7.555], [4.993, 6.322, 7.197], [9.786, 8.22, 5.99], [7.77, 4.099, 6.611], [8.349, 8.929, 9.795], [9.235, 4.966, 8.83], [5.12, 0.532, 9.423], [6.305, 4.276, 5.953], [5.329, 0.082, 6.234], [9.522, 3.297, 11.277], [7.97, 1.132, 6.506], [10.423, 5.112, 7.738], [4.336, 9.783, 10.128], [7.305, 8.969, 18.15], [9.827, 3.721, 20.082], [5.691, 7.087, 23.841], [9.821, 7.081, 20.171], [1.841, 3.727, 19.938], [4.575, 3.502, 20.189], [4.567, 0.078, 20.253], [7.097, 7.081, 19.851], [8.454, 1.836, 22.079], [1.734, 8.833, 23.467], [4.32, 0.084, 22.368], [4.174, 7.166, 16.51], [9.567, 3.586, 22.368], [6.062, 5.266, 19.752], [5.732, 5.33, 21.885], [3.868, 1.867, 14.138], [6.118, 3.875, 14.985], [9.918, 8.852, 18.189], [8.133, 7.082, 23.893], [2.881, 0.084, 23.892], [3.205, 5.334, 22.08], [0.859, 7.736, 15.771], [0.44, 7.086, 23.839], [10.094, 5.727, 17.886], [5.691, 3.583, 23.843], [0.483, 8.832, 21.882], [2.882, 3.583, 23.895], [1.733, 5.333, 23.467], [8.132, 0.083, 23.892], [6.986, 8.832, 23.469], [1.894, 7.078, 19.918], [1.734, 1.831, 23.468], [2.087, 5.182, 15.16], [0.482, 5.334, 21.881], [9.062, 0.154, 16.349], [0.713, 8.788, 19.814], [7.535, 5.22, 18.181], [3.204, 1.835, 22.079], [8.456, 8.833, 22.078], [8.453, 5.335, 22.077], [8.467, 7.14, 18.334], [7.092, 3.465, 19.914], [1.824, 0.053, 20.078], [4.666, 8.959, 18.252], [8.132, 3.585, 23.895], [5.732, 1.826, 21.886], [3.451, 7.095, 18.438], [0.481, 1.825, 21.883], [3.334, 3.586, 18.52], [7.122, 0.112, 20.023], [6.984, 1.832, 23.47], [5.999, 8.871, 19.794], [3.251, 0.078, 18.641], [0.709, 5.431, 19.668], [0.756, 1.897, 19.811], [8.544, 3.396, 18.408], [4.319, 3.585, 22.372], [5.956, 1.767, 19.737], [2.882, 7.083, 23.893], [5.732, 8.831, 21.885], [9.809, 0.006, 20.218], [9.57, 0.084, 22.366], [6.984, 5.333, 23.47], [3.204, 8.834, 22.078], [0.441, 3.586, 23.837], [4.319, 7.086, 22.369], [5.692, 0.085, 23.841], [0.44, 0.084, 23.839], [4.603, 7.115, 20.166], [8.604, 0.088, 18.495], [4.626, 1.675, 18.188], [9.57, 7.084, 22.366], [3.69, 3.307, 16.469], [5.701, 0.419, 15.845], [5.902, 8.486, 16.184], [5.228, 3.226, 13.002], [5.869, 7.255, 14.228], [7.334, 1.721, 18.035], [6.795, 1.598, 13.141], [4.213, 5.292, 15.415], [4.677, 5.27, 18.301], [2.141, 5.404, 17.953], [9.904, 1.776, 18.365], [4.089, 1.506, 15.874], [2.064, 8.888, 18.153], [9.835, 5.499, 15.012], [7.779, 5.207, 15.551], [7.667, 7.174, 16.46], [2.416, 8.565, 11.353], [0.72, 5.922, 16.083], [2.788, 0.244, 16.381], [2.157, 1.842, 18.356], [0.638, 9.666, 16.497], [7.585, 1.619, 15.544]]}, "structure_after_r2SCAN": {"cell_angstrom": [10.5, 10.5, 29.0], "elements": "O O O O Si O O Si O O O Si O O Si O O Si O O O O O O O O O O Si O Si O Si O O Si O Si O O O O Si O Si O O Si O O Si Si Si O O Si O O O O O Si Si O Si Si O Si Si Si O O O O O O O O O O O Hf Hf O Hf Hf O O O O O O O O O O O O O Hf O Hf O Hf O O O Hf O O O O Hf O O O O O Hf O Hf O Hf Hf Hf Hf Hf Hf Hf Hf O O O Hf Hf O O Hf O O O Hf O Hf O O Y Y O O O Y O O O Nb O O Y O O Nb O O Y Y", "tags": "1011110101001111001100110100100110001000100101010101011100000001010010011121111122212121112221212222221212111222111122121121111121221222222211121111111111111111111111", "positions_angstrom": [[1.27, 2.043, 9.607], [8.316, 8.392, 5.283], [5.693, 3.522, 10.858], [1.846, 0.687, 11.724], [1.724, 2.224, 11.151], [8.887, 4.605, 12.044], [6.318, 6.711, 5.105], [4.366, 3.431, 10.008], [1.421, 1.264, 5.359], [6.375, 0.767, 10.343], [6.534, 1.057, 5.784], [5.37, 5.598, 5.796], [4.859, 7.718, 11.467], [4.128, 4.824, 9.245], [8.815, 8.963, 11.352], [8.151, 3.724, 16.034], [9.181, 1.003, 5.425], [1.27, 0.757, 8.656], [7.86, 10.036, 12.104], [8.597, 1.957, 11.39], [0.269, 9.429, 5.559], [5.67, 9.144, 5.591], [8.736, 7.496, 12.037], [3.539, 7.404, 9.151], [2.613, 5.385, 7.4], [6.733, 5.953, 11.954], [7.86, 4.992, 7.961], [8.038, 2.604, 7.142], [5.341, 6.601, 12.552], [3.978, 0.631, 5.56], [2.709, 4.539, 6.015], [8.861, 6.103, 9.947], [3.759, 8.361, 10.473], [3.137, 3.019, 6.313], [5.168, 0.045, 7.857], [8.206, 8.943, 8.184], [1.206, 9.9, 9.486], [0.126, 0.5, 5.942], [1.202, 4.577, 5.423], [2.591, 0.856, 7.729], [3.116, 3.097, 11.14], [9.595, 8.329, 7.605], [6.825, 8.054, 5.866], [4.247, 5.431, 12.801], [2.78, 1.459, 6.228], [4.384, 2.03, 9.186], [8.992, 4.563, 5.621], [8.295, 6.03, 11.483], [10.44, 6.802, 5.631], [0.485, 3.003, 11.853], [10.389, 5.257, 6.104], [1.324, 9.763, 11.097], [3.793, 6.082, 8.24], [10.342, 9.447, 11.626], [9.549, 3.644, 9.687], [7.292, 1.02, 11.684], [3.939, 5.173, 5.128], [8.042, 10.459, 7.618], [7.034, 8.044, 7.495], [0.086, 0.824, 7.555], [4.993, 6.322, 7.197], [9.786, 8.22, 5.99], [7.77, 4.099, 6.611], [8.323, 8.941, 9.794], [9.235, 4.966, 8.83], [5.066, 0.566, 9.38], [6.305, 4.276, 5.953], [5.329, 0.082, 6.234], [9.486, 3.296, 11.266], [7.97, 1.132, 6.506], [10.423, 5.112, 7.738], [4.193, 9.881, 10.089], [6.767, 9.297, 17.76], [9.28, 4.064, 19.683], [5.12, 7.418, 23.407], [9.269, 7.414, 19.756], [1.291, 4.072, 19.498], [4.011, 3.83, 19.744], [4.009, 0.416, 19.823], [6.534, 7.412, 19.438], [7.883, 2.167, 21.645], [1.163, 9.164, 23.034], [3.749, 0.415, 21.934], [3.684, 7.488, 16.074], [8.997, 3.917, 21.934], [5.497, 5.605, 19.312], [5.161, 5.662, 21.451], [3.428, 2.069, 13.78], [5.682, 3.968, 14.793], [9.391, 9.181, 17.779], [7.562, 7.413, 23.46], [2.31, 0.415, 23.458], [2.634, 5.665, 21.646], [0.322, 8.056, 15.365], [-0.13, 7.417, 23.406], [9.563, 6.057, 17.478], [5.12, 3.914, 23.409], [-0.087, 9.163, 21.449], [2.311, 3.914, 23.462], [1.162, 5.664, 23.034], [7.562, 0.414, 23.458], [6.415, 9.164, 23.035], [1.348, 7.398, 19.482], [1.163, 2.163, 23.034], [1.612, 5.583, 14.702], [-0.089, 5.665, 21.447], [8.553, 0.465, 16.001], [0.176, 9.112, 19.39], [6.983, 5.562, 17.762], [2.634, 2.166, 21.645], [7.885, 9.164, 21.645], [7.882, 5.666, 21.644], [7.952, 7.473, 17.953], [6.529, 3.814, 19.511], [1.27, 0.377, 19.652], [4.13, 9.281, 17.825], [7.562, 3.916, 23.461], [5.161, 2.157, 21.452], [2.907, 7.443, 17.982], [-0.09, 2.156, 21.45], [2.776, 3.929, 18.077], [6.563, 0.45, 19.615], [6.414, 2.163, 23.036], [5.446, 9.206, 19.376], [2.7, 0.394, 18.224], [0.163, 5.766, 19.247], [0.226, 2.235, 19.394], [8.012, 3.743, 18.031], [3.748, 3.916, 21.938], [5.408, 2.108, 19.311], [2.311, 7.414, 23.459], [5.162, 9.163, 21.451], [9.257, 0.316, 19.805], [8.999, 0.416, 21.932], [6.414, 5.665, 23.036], [2.634, 9.165, 21.644], [-0.13, 3.917, 23.403], [3.749, 7.417, 21.935], [5.121, 0.416, 23.407], [-0.13, 0.415, 23.406], [4.037, 7.434, 19.717], [8.07, 0.411, 18.109], [4.101, 1.985, 17.738], [8.999, 7.416, 21.932], [3.115, 3.607, 16.044], [5.204, 0.676, 15.518], [5.448, 8.803, 15.828], [4.977, 3.294, 12.819], [5.613, 7.148, 14.065], [6.808, 2.067, 17.649], [6.579, 1.658, 12.993], [3.729, 5.554, 15.048], [4.141, 5.587, 17.828], [1.598, 5.735, 17.497], [9.363, 2.107, 17.984], [3.605, 1.778, 15.544], [1.534, 9.205, 17.736], [9.321, 5.8, 14.622], [7.266, 5.561, 15.212], [7.267, 7.55, 16.076], [2.369, 8.548, 11.325], [0.223, 6.243, 15.655], [2.264, 0.55, 15.998], [1.632, 2.171, 17.956], [0.091, 9.996, 16.046], [7.111, 1.964, 15.274]]}, "run_times": ["melt and quench of 2 cells with the learned potential PET-MAD, 64 runs (166 atoms): 2,129 to 5,341 s each on 4 vCPUs (AMD EPYC, Intel Xeon).", "r²SCAN relaxation, 128 runs (166 atoms): 112 to 781 s each on 16 vCPUs (AMD EPYC, Intel Xeon).", "HSE06 single point, 4 runs (166 atoms): 390 to 720 s each on 16 vCPUs (AMD EPYC, Intel Xeon)."]}